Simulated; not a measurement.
{"formula": "Sc2TiRh5Si2", "space_group": "P4/mbm", "property": "relaxed structure and formation energy", "method": {"name": "r²SCAN", "program": "dft", "known_error": "On alloys and other crystals with few anions or none in our tests, it missed measured formation enthalpies by 0.05 eV per atom and volumes by 1.5% on average. Its competing phases and elements may have used any of our builds. Put on one zero, their energies agreed within 0.13 meV per atom in nine of ten, but about one magnetic run in fifty ended in another state."}, "notes": ["A learned potential took the relaxation's first steps, and DFT finished it. No distortion of lower symmetry was looked for, except any that an order of spins or orbitals brings, so the crystal may be unstable against one.", "The hull is built from a list of measured and predicted phases of these elements, in the same method. Most of those were relaxed by a learned potential and then loosely by DFT, which in a few left the potential's cell as it was.", "In our tests the cohesive energies of 22 transition metals missed by 0.4 eV per atom on average, and a compound carries its elements' errors in proportion.", "The states at the Fermi level are averaged over about 0.1 eV.", "A label such as Rh1 counts that element's sites, in the structure's order.", "The formation energy is relative to hcp Sc (ferromagnetic in r²SCAN, unlike the real metal; the moments lower that metal by about 40 meV per Sc atom), ω-Ti (lower in r²SCAN than its usual form), fcc Rh and diamond Si.", "Our list of phases has no other structure of this formula, so none was compared."], "values": {"formation_energy_eV_per_atom": -1.025, "energy_above_hull_meV_per_atom": 26, "cohesive_energy_eV_per_atom": 5.95, "band_gap_eV": 0.0, "states_at_fermi_level_per_eV_per_atom": 0.4, "unenhanced_sommerfeld_coefficient_mJ_per_K2_per_mol_of_atoms": 0.95, "density_g_per_cm3": 7.77, "volume_Å3_per_atom": 15.14, "magnetic_order": "none", "dimensions_of_bonding": 3, "is_polar": false, "nearest_neighbours_Å": {"Rh–Si": 2.38, "Sc–Si": 2.67, "Ti–Rh": 2.69}, "neighbours": {"Sc": "3 Si (1 at 2.67 and 2 at 2.83 Å), 10 Rh (2 at 2.86, 4 at 2.98 and 4 at 3.06 Å), 2 Sc at 3.45 Å and 2 Ti at 3.47 Å", "Ti": "8 Rh at 2.69 Å, 2 Ti at 3.45 Å and 4 Sc at 3.47 Å", "Rh1": "4 Si at 2.40 Å, 4 Rh at 2.81 Å and 4 Sc at 2.86 Å", "Rh2": "2 Si at 2.38 Å (93° apart), 2 Ti at 2.69 Å, 4 Rh (1 at 2.81, 2 at 2.91 and 1 at 2.93 Å) and 4 Sc (2 at 2.98 and 2 at 3.06 Å)", "Si": "6 Rh (4 at 2.38 and 2 at 2.40 Å) and 3 Sc (1 at 2.67 and 2 at 2.83 Å)"}, "shortest_distances_of_other_pairs_Å": {"Si–Si": 3.35, "Ti–Si": 3.69}, "lowest_mixture_of_other_formulas": [{"formula": "Ti2Rh5Si", "space_group": "Pbam", "share_of_atoms": 0.4, "formation_energy_eV_per_atom": -0.942, "structure_is_from": "Alexandria"}, {"formula": "ScRhSi", "space_group": "Pnma", "share_of_atoms": 0.35, "formation_energy_eV_per_atom": -1.174, "structure_is_from": "the Materials Project"}, {"formula": "ScRh", "space_group": "Pm-3m", "share_of_atoms": 0.133, "formation_energy_eV_per_atom": -1.075, "structure_is_from": "the Materials Project"}, {"formula": "ScRh4Si2", "space_group": "Pnma", "share_of_atoms": 0.117, "formation_energy_eV_per_atom": -1.029, "structure_is_from": "OQMD"}], "energy_above_that_mixture_meV_per_atom": 26}, "structure": {"cell": {"a": 9.368, "c": 3.45}, "sites": [["Sc", "4g", 0.1721, 0.6721, 0], ["Ti", "2a", 0, 0, 0], ["Rh", "2c", 0, 0.5, 0.5], ["Rh", "8j", 0.0704, 0.2081, 0.5], ["Si", "4g", 0.3736, 0.8736, 0]], "relaxed_in": "r²SCAN", "before_relaxation": {"source": "a calculated one from the Alexandria database", "space_group": "P4/mbm", "cell": {"a": 9.403, "c": 3.489}, "sites": [["Sc", "4g", 0.1723, 0.6723, 0], ["Ti", "2a", 0, 0, 0], ["Rh", "2c", 0, 0.5, 0.5], ["Rh", "8j", 0.0703, 0.2074, 0.5], ["Si", "4g", 0.374, 0.874, 0]]}}, "notes_on_the_results": {"notes": ["No lower state came from starting with parallel spins."]}, "run_times": {"relaxation_and_ground_state": ["The learned potential PET-MAD, first guess at the structure, which DFT may not use (20 atoms): 15 s on 4 vCPUs (AMD EPYC).", "r²SCAN single point, 4 runs (20 atoms): from 19 s (108 k-points, light settings) to 41 s (108 k-points, spin-polarised, light settings) on 4 vCPUs (Intel Xeon), summing to 2.1 min.", "r²SCAN single point (20 atoms, 288 k-points): 12 s on 16 vCPUs (AMD EPYC).", "r²SCAN relaxation, 2 runs (20 atoms): 8 s (126 k-points, 5 steps) and 34 s (288 k-points, 3 steps) on 16 vCPUs.", "r²SCAN single point with band energies (20 atoms, 144 k-points, bands at 102 k-points): 15 s on 16 vCPUs (AMD EPYC).", "Together these used 28 vCPU-minutes."]}}